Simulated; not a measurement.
{"film": "amorphous TiSi₂O₆", "guest": "Ti", "charge": "+3", "method": "Plane-wave PAW DFT in our DFT code, at Γ, in fixed periodic cells with one added atom of the guest. Many starts were proposed by a learned potential, and r²SCAN found every structure here, with a cutoff of 330 eV, coarse grids and a held total spin. Energies are single points at those structures, with a free spin and the program's search for lower electronic states, in r²SCAN, r²SCAN+rVV10 and PBEsol at 570 eV, and in HSE06 and DD-PBE0 at 510 eV. (The cutoffs are smooth, and the program's warnings quote their upper ends, 10% higher.) Another method may prefer another site, spin or path than r²SCAN's. DD-PBE0 is PBE0 with 1/ε∞ of exact exchange, here 0.37. A full shell with a wide gap was tested for a magnetic state only in r²SCAN. There is no spin–orbit coupling, and no thermal or zero-point term. A cell's highest filled and lowest empty Kohn–Sham levels are given where they lie at the guest, shifted for its images, which can put them outside the gap.", "cells": "The film is modelled by 5 periodic cells, with no surface, which were chosen from 8 for a low energy and a wide gap. They were quenched from the melt, with springs to keep hot anions from pairing: 3 by the learned potential NEP89, under 1 GPa, at a median of about 10 K/ps and 2 by the learned potential PET-MAD-S 1.6 at a median of about 300 K/ps. The learned potential PET-MAD-S 1.6 then annealed each briefly and kept whichever of 210 or more local disturbances lowered it, and r²SCAN+rVV10 relaxed it to zero stress. This record uses 2 of them.", "check_against_measurements": "This film and charge haven't been checked. In the method's main check, which it missed, singly charged ions' barriers in SiO₂ and As₂Se₃ were about a quarter too low. Six looser comparisons were from 56% too low to 31% too high, and four disputed or doubtful measurements were missed by factors of 2 to 9.", "known_errors": "Cells' barriers scatter by a median 21% of their mean. A missed chain leaves a barrier too high, and a missed site too low. Searched twice as hard from another seed, 11 barriers under 2.8 eV moved by a mean of 7% (37% at worst). Higher ones are usually too high: 11 moved by a mean of 12% (39% at worst), mostly downwards. The RPA, at r²SCAN's structures, differed from 113 full shells' barriers by a mean of 4%, and VASP's r²SCAN from 14 barriers by 1%. In cells four times as large, 9 barriers at charge +1 moved by a mean of 1.4%, and 3 other saddles weren't found again. Real films have rarer and deeper traps, and other defects, than a few small cells do.", "film_alone": {"atoms_in_a_cell": {"O": 72, "Si": 24, "Ti": 12}, "density_g_per_cm3": 2.47, "r²SCAN_permittivity_at_Γ_as_a_median_of_three_cells": {"static": 5.7, "optical": 2.7}, "gap_at_Γ_eV": {"r²SCAN": 3.78, "r²SCAN+rVV10": 3.78, "PBEsol": 3.38, "HSE06": 5.08, "DD-PBE0": 7.1}}, "definitions": "A cell's barrier is the highest top on the lowest chain of hops found that takes the guest from its lowest site to a site at least 10 Å away, and counts from the lowest site. The search, in r²SCAN, pulled the guest from the low sites in many directions, ran elastic bands between some of them, converged the saddles that mattered, and relaxed to both sides of each. The other methods were run only at the first site and r²SCAN's one or two highest tops, so they can miss their own highest. It's that atom's own barrier, with no field and no other defect. The charge is the whole cell's, and the barrier has no correction for its images. The film's strain energy is that of its atoms as they stand, with the guest taken away, over the untouched film. Its lasting change compares the last site with the first, each emptied and relaxed. Two of the film's atoms count as bonded up to 0.33 Å over their covalent radii's sum, unless both are Si, Ge, B or P and they share two or more N, O or C neighbours. A bond is listed as broken or made only if their distance also changes by over 0.5 Å, and a metal's contacts with metals, Si or Ge aren't listed.", "this_charge's_mean_energy_over_the_stablest_at_mid-gap_eV": {"r²SCAN": 0.0, "HSE06": 0.0}, "mean_barrier_eV": {"r²SCAN": 2.58, "r²SCAN+rVV10": 2.59, "PBEsol": 2.55, "HSE06": 2.6, "DD-PBE0": 2.82}, "methods_spread_percent_of_r²SCAN's": 10, "methods_agree_on_the_cells'_order": true, "rates": {"about": "log₁₀ of the rate a second of such a move, from each method's mean barrier, with an assumed prefactor of 10¹³ a second, no field, and the film and the charge unchanged. An error of 0.2 eV is 1.5 powers of ten at 400 °C.", "100 °C": {"r²SCAN": -21.8, "r²SCAN+rVV10": -22.0, "PBEsol": -21.4, "HSE06": -22.1, "DD-PBE0": -25.1, "r²SCAN's_slowest_and_fastest_cells": [-26.8, -16.9]}, "400 °C": {"r²SCAN": -6.3, "r²SCAN+rVV10": -6.4, "PBEsol": -6.1, "HSE06": -6.5, "DD-PBE0": -8.1, "r²SCAN's_slowest_and_fastest_cells": [-9.0, -3.6]}}, "by_cell": {"cell 1": {"search": "10 paths that a learned potential proposed, 360 pulls and 16 bands met 199 sites and 49 converged saddles, in 15,405 force calls, of which the last 5,049 gained little or nothing.", "barrier_eV": {"r²SCAN": 2.94, "r²SCAN+rVV10": 2.96, "PBEsol": 2.88, "HSE06": 3.1, "DD-PBE0": 3.45, "r²SCAN in VASP 6.6.1": 2.94}, "r²SCAN": {"lowest_site": {"film's_bonds_changed": {"broken": {"Ti–O": 3}, "made": {"Ti–O": 3}}, "neighbours_Å": "O 1.78, O 1.90, O 1.98, O 1.99, O 2.02, O 2.35", "guest's_Bader_charge_e": 2.29, "cell's_moment_μB": 1.0, "guest's_Hirshfeld_moment_μB": 0.19, "film's_strain_energy_eV": 6.84, "atoms_within_3.6_Å_of_the_guest_xyz": "O -1.76 -0.24 0.08; O 0.40 -0.59 1.76; O 0.14 1.88 0.58; O 0.22 0.70 -1.85; O 0.45 -1.89 -0.55; O 2.35 -0.02 -0.03; Ti 2.17 -1.86 0.25; Ti -0.12 2.60 -1.23; Ti -2.95 0.23 1.35; Ti 0.23 0.39 3.23; O -1.89 2.53 -1.30; Ti -0.74 -2.93 -1.59; Si 0.97 3.02 1.50; O -1.90 0.74 2.89"}, "highest_top": {"distance_from_the_lowest_site_Å": 5.8, "film's_bonds_changed_since_then": {"broken": {"Si–O": 1, "Ti–O": 5}, "made": {"Ti–O": 4}}, "neighbours_Å": "O 1.83, O 1.84, O 1.87, O 2.04, O 2.83", "guest's_Bader_charge_e": 2.25, "cell's_moment_μB": 1.0, "guest's_Hirshfeld_moment_μB": 0.24, "lowest_empty_level": {"over_the_film's_valence_edge_eV": 0.79, "share_on_the_guest": 0.78}, "film's_strain_energy_eV": 8.11, "atoms_within_3.6_Å_of_the_guest_xyz": "O 1.82 0.24 -0.08; O -0.30 0.09 -1.81; O 0.10 -1.30 1.34; O -1.36 0.60 1.40; Si -0.45 -0.33 2.54; Ti 1.57 1.29 -1.87; O 0.63 2.64 -0.78; O 0.68 -2.88 -0.91; O 0.64 0.75 3.00; Si -1.68 0.13 -2.77; Si 3.23 -0.31 0.64; O -2.88 0.55 -1.79"}, "hops": [{"top_eV": 2.45, "neighbours_at_the_top_Å": "O 1.84, O 1.98, O 2.02, O 2.04, O 2.20, O 2.23", "next_site_eV": 0.6, "neighbours_there_Å": "O 1.75, O 1.94, O 1.96, O 2.10, O 2.15", "guest_moves_Å": 3.9, "film's_largest_move_Å": 1.5, "lesser_sites_passed": 9}, {"top_eV": 1.59, "top_is": "a site with next to no barrier beside it", "neighbours_at_the_top_Å": "O 1.84, O 1.93, O 2.08, O 2.18, O 2.43", "next_site_eV": 0.38, "neighbours_there_Å": "O 1.76, O 1.97, O 2.07, O 2.12, O 2.18", "guest_moves_Å": 2.4, "film's_largest_move_Å": 1.9, "lesser_sites_passed": 2}, {"top_eV": 2.08, "neighbours_at_the_top_Å": "O 1.80, O 1.82, O 2.22, O 2.23, O 2.65, O 2.70", "next_site_eV": 0.81, "neighbours_there_Å": "O 1.75, O 1.82, O 1.99, O 2.02, O 2.20", "guest_moves_Å": 2.3, "film's_largest_move_Å": 1.0, "lesser_sites_passed": 2}, {"top_eV": 2.64, "neighbours_at_the_top_Å": "O 1.80, O 1.98, O 2.00, O 2.08, O 2.21, O 2.25, Ti 2.52", "next_site_eV": 0.98, "neighbours_there_Å": "O 1.80, O 2.06, O 2.11, O 2.14, O 2.18, O 2.34", "guest_moves_Å": 2.6, "film's_largest_move_Å": 1.6, "lesser_sites_passed": 2}, {"top_eV": 2.94, "neighbours_at_the_top_Å": "O 1.83, O 1.84, O 1.87, O 2.04, O 2.83", "next_site_eV": 0.7, "neighbours_there_Å": "O 1.87, O 1.87, O 1.91, O 1.91, O 2.00", "guest_moves_Å": 2.7, "film's_largest_move_Å": 2.9, "lesser_sites_passed": 5}, {"top_eV": 2.65, "neighbours_at_the_top_Å": "O 1.77, O 2.16, O 2.18, O 2.38, O 2.45, O 2.60", "next_site_eV": 0.79, "neighbours_there_Å": "O 1.77, O 1.79, O 1.89, O 1.90", "guest_moves_Å": 5.7, "film's_largest_move_Å": 2.6, "lesser_sites_passed": 15}], "film's_bonds_changed_at_the_end": {"broken": {"Ti–O": 6}, "made": {"Ti–O": 6}}, "lasting_change_in_the_film_eV": 0.37}}, "cell 2": {"search": "7 paths that a learned potential proposed, 210 pulls and 15 bands met 150 sites and 40 converged saddles, in 9,400 force calls, of which the last 3,789 gained little or nothing.", "barrier_eV": {"r²SCAN": 2.22, "r²SCAN+rVV10": 2.22, "PBEsol": 2.23, "HSE06": 2.11, "DD-PBE0": 2.19}, "r²SCAN": {"lowest_site": {"film's_bonds_changed": {"broken": {"Ti–O": 1}, "made": {"Ti–O": 4}}, "neighbours_Å": "O 1.80, O 2.06, O 2.09, O 2.15, O 2.30, O 2.56", "guest's_Bader_charge_e": 2.06, "cell's_moment_μB": 1.0, "guest's_Hirshfeld_moment_μB": 0.8, "highest_filled_level": {"over_the_film's_valence_edge_eV": 1.17, "share_on_the_guest": 0.72}, "film's_strain_energy_eV": 6.69, "atoms_within_3.6_Å_of_the_guest_xyz": "O -0.07 1.16 -1.37; O 0.11 -1.91 -0.75; O -1.83 -0.92 0.41; O 0.02 -0.71 2.03; O 0.43 1.74 1.44; O 2.20 -0.54 -1.19; Si -1.56 -1.20 2.01; Si 1.53 -2.00 -1.53; Ti -1.77 -2.20 -1.15; Ti 1.27 0.60 2.79; Ti 0.35 2.84 -1.97; Si 0.09 3.32 1.10; O 2.76 -0.14 2.18"}, "highest_top": {"distance_from_the_lowest_site_Å": 9.7, "film's_bonds_changed_since_then": {"broken": {"Ti–O": 1}, "made": {"Ti–O": 1}}, "neighbours_Å": "O 1.81, O 2.00, O 2.04, O 2.15", "guest's_Bader_charge_e": 1.97, "cell's_moment_μB": 1.0, "guest's_Hirshfeld_moment_μB": 0.93, "highest_filled_level": {"over_the_film's_valence_edge_eV": -0.12, "share_on_the_guest": 0.84}, "lowest_empty_level": {"over_the_film's_valence_edge_eV": 1.43, "share_on_the_guest": 0.77}, "film's_strain_energy_eV": 5.84, "atoms_within_3.6_Å_of_the_guest_xyz": "O -0.31 1.66 -0.65; O -1.97 -0.11 -0.32; O 1.58 -0.29 1.26; O -0.52 -1.54 1.41; Si -1.97 1.54 -0.83; Si 1.09 -1.88 1.60; O 0.97 2.17 1.72; O 1.53 -2.67 0.28; Si 1.98 1.03 2.26; Ti -2.28 -0.99 2.14; O -2.28 0.74 2.44; O -0.16 0.58 -3.44"}, "hops": [{"top_eV": 1.73, "neighbours_at_the_top_Å": "O 1.74, O 2.07, O 2.12, O 2.53, O 2.73, O 2.84", "next_site_eV": 0.69, "neighbours_there_Å": "O 1.76, O 2.04, O 2.05, O 2.17, O 2.23", "guest_moves_Å": 3.2, "film's_largest_move_Å": 1.5, "lesser_sites_passed": 1}, {"top_eV": 1.09, "neighbours_at_the_top_Å": "O 1.76, O 2.00, O 2.11, O 2.33, O 2.59", "next_site_eV": 0.68, "neighbours_there_Å": "O 1.72, O 2.02, O 2.18, O 2.21", "guest_moves_Å": 0.7, "film's_largest_move_Å": 0.8}, {"top_eV": 1.49, "neighbours_at_the_top_Å": "O 1.73, O 2.19, O 2.26, O 2.36", "next_site_eV": 0.69, "neighbours_there_Å": "O 1.75, O 2.04, O 2.16, O 2.20, O 2.30", "guest_moves_Å": 2.6, "film's_largest_move_Å": 0.8, "lesser_sites_passed": 4}, {"top_eV": 2.02, "neighbours_at_the_top_Å": "O 1.82, O 2.04, O 2.09, O 2.19, O 2.63", "next_site_eV": 1.21, "neighbours_there_Å": "O 1.89, O 1.91, O 2.07, O 2.07", "guest_moves_Å": 2.3, "film's_largest_move_Å": 1.7, "lesser_sites_passed": 2}, {"top_eV": 1.71, "neighbours_at_the_top_Å": "O 1.94, O 2.00, O 2.12, O 2.20, O 2.24, O 2.48, O 2.64", "next_site_eV": 1.28, "neighbours_there_Å": "O 1.88, O 2.01, O 2.06, O 2.08, O 2.11, O 2.28", "guest_moves_Å": 3.8, "film's_largest_move_Å": 1.1, "lesser_sites_passed": 5}, {"top_eV": 2.22, "neighbours_at_the_top_Å": "O 1.81, O 2.00, O 2.04, O 2.15", "next_site_eV": 1.64, "neighbours_there_Å": "O 1.79, O 2.15, O 2.15, O 2.32, O 2.38", "guest_moves_Å": 2.2, "film's_largest_move_Å": 1.2, "lesser_sites_passed": 2}], "film's_bonds_changed_at_the_end": {"broken": {"Ti–O": 3}, "made": {"Ti–O": 1}}, "lasting_change_in_the_film_eV": -1.73}}}, "doubts": ["Some of these results are doubtful; see the notes after them."], "notes_on_the_results": {"doubts": ["At the lowest site in cell 1, in r²SCAN and r²SCAN+rVV10, an electron lies in the film, away from the guest.", "At the lowest site in cell 1, in PBEsol, HSE06 and DD-PBE0, much of the spin lies in the film, away from the guest.", "At the highest top in cell 1, in r²SCAN, r²SCAN+rVV10, HSE06 and DD-PBE0, much of the spin lies in the film, away from the guest."]}, "run_times": ["further relaxations at one charge, in r²SCAN at the searches' cutoff, in our DFT code, 2 runs (109 atoms): 135 to 141 s each on one H100.", "a stretch of the search for hops, in r²SCAN at the searches' cutoff, in our DFT code, 5 runs (109 atoms): 851 to 1,275 s each on one H100.", "searches for saddles and their ends with a learned potential, and not DFT, 4 runs (109 atoms): 519 to 671 s each on one shared H100.", "saddles from proposed paths, in r²SCAN at the searches' cutoff, in our DFT code, 2 runs (109 atoms): 367 to 458 s each on one H100.", "bands that could complete a lower chain, in r²SCAN at the searches' cutoff, in our DFT code, 3 runs (109 atoms): 55 to 98 s each on one H100.", "single points in r²SCAN, with the search for lower states, in our DFT code, 8 runs (108 to 109 atoms): 132 to 1,025 s each on 8 vCPUs (AMD EPYC 9755).", "single points in r²SCAN, then r²SCAN+rVV10, then PBEsol, with the search for lower states, in our DFT code, 5 runs (109 atoms): 272 to 427 s each on 8 vCPUs (AMD EPYC 9755).", "single points in HSE06, then DD-PBE0, with the search for lower states, in our DFT code, 5 runs (109 atoms): 29 to 66 s each on one H100.", "relaxations of the film with the guest taken out, in r²SCAN at the searches' cutoff, in our DFT code, 2 runs (108 atoms): 335 to 504 s each on 4 vCPUs (AMD EPYC 9755)."]}